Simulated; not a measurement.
{"formula": "Ti2WPd", "space_group": "P4/mmm", "property": "orbital make-up of the electronic states", "method": {"name": "r²SCAN, with Löwdin's projections of the states", "program": "our DFT code", "known_error": "In our tests on 61 crystals, our DFT code and VASP agreed within 0.05 eV on a centre and 1 point on a share nine times in ten, but another choice of orbitals often changes a share by 10 to 60% of itself, and typically moves a centre by 0.1 eV, or by 0.3 for an early metal's d and 0.7 for a metal's p."}, "notes": ["Our DFT code projects the states on free atoms' orbitals, made orthogonal by Löwdin's method, and our own script averages over energy, so counts and shares are approximate.", "A shell's centre is the mean energy of the middle 80% of its filled states, over all its element's atoms, and its marks are the means around their 10% and 90% points. Its count includes its share of the bonds, so a formally empty shell has one too.", "Energies are from the Fermi level, and states are counted down to −12 eV, or −17 for Ti 3d and W 5d. A shell may have gaps between its marks, so its centre is a mean and needn't be a level. Weight in a distant band can pull a mark far out, and the centre too.", "Densities of states are of both spins, and are converged to about 5%, except beside narrow peaks and in dips. Those at the Fermi level are averaged over about 0.1 eV, so beside a steep edge they take in its tail.", "The rest of the states lies in shells that aren't named, such as most elements' outer s, or in no orbital, as between the atoms. Most metals' empty p shells aren't projected on, so their neighbours' counts and shares take in part of that weight.", "These states are calculated without spin–orbit coupling, which would split W 5d."], "structure": {"cell": {"a": 3.164, "c": 6.275}, "sites": [["Ti", "2g", 0, 0, 0.2403], ["W", "1c", 0.5, 0.5, 0], ["Pd", "1d", 0.5, 0.5, 0.5]], "relaxed_in": "r²SCAN", "starting_structure": "a calculated one from the Open Quantum Materials Database"}, "values": {"filled_shells": {"Ti 3d": {"electrons_per_atom": 2.8, "centre_eV": -1.93, "lower_mark_eV": -4.3, "upper_mark_eV": -0.5}, "W 5d": {"electrons_per_atom": 5.2, "centre_eV": -1.97, "lower_mark_eV": -3.9, "upper_mark_eV": -0.6}, "Pd 4d": {"electrons_per_atom": 9.2, "centre_eV": -3.93, "lower_mark_eV": -4.9, "upper_mark_eV": -2.3}}, "states_at_the_fermi_level_per_eV_per_atom": 0.63, "mean_states_per_eV_per_atom_in_ranges_from_the_fermi_level": {"−1.5 to 0 eV": 0.95, "−0.3 to 0 eV": 0.62, "0 to 0.3 eV": 0.71, "0 to 1.5 eV": 0.93}, "shares_at_the_fermi_level_percent": {"Ti 3d": 48, "W 5d": 27, "Pd 4d": 7, "the rest": 17}, "states_at_the_fermi_level_per_eV_per_atom_of_its_element": {"Ti 3d": 0.61, "W 5d": 0.69, "Pd 4d": 0.18}}, "ground_state": {"method": "r²SCAN", "program": "our DFT code", "energy_above_hull_meV_per_atom": 0, "magnetic_order": "none"}, "notes_on_the_results": {"notes": ["Within 1.5 eV of the Fermi level the density of states, per eV and atom and averaged over about 0.1 eV, is highest (1.37) at −1.05 eV. It stays above half of that from −2.28 to −0.43 eV, which reaches beyond those 1.5 eV. Within 1.5 eV of the Fermi level it is lowest (0.60) at −0.10 eV."]}, "run_times": {"this_property": ["Our DFT code, r²SCAN single point with density of states (4 atoms, 726 k-points, 4,851-point k-mesh for the density of states): 21 s on 4 vCPUs (AMD EPYC)."]}}